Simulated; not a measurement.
{"formula": "ZrS2", "space_group": "P6_3/mmc", "property": "relaxed structure and formation energy", "method": {"name": "r²SCAN+rVV10", "program": "dft", "known_error": "On layered crystals in our tests, it missed measured formation enthalpies by 0.08 eV per atom and volumes by 1.9% on average. Its competing phases and elements may have used any of our builds. Put on one zero, their energies agreed within 0.13 meV per atom in nine of ten, but about one magnetic run in fifty ended in another state."}, "notes": ["A learned potential took the relaxation's first steps, and DFT finished it. No distortion of lower symmetry was looked for, except any that an order of spins or orbitals brings, so the crystal may be unstable against one.", "The hull is built from a list of measured and predicted phases of these elements, in the same method. Most of those were relaxed by a learned potential and then loosely by DFT, which in a few left the potential's cell as it was.", "In our tests the cohesive energies of 22 transition metals missed by 0.4 eV per atom on average, and a compound carries its elements' errors in proportion.", "The formation energy is relative to ω-Zr (lower in r²SCAN+rVV10 than its usual form) and orthorhombic S₈.", "The gap in r²SCAN+rVV10 is typically 20 to 30% too narrow, by our tests."], "caution": "Some of these results are doubtful; see the notes after them.", "structure": {"cell": {"a": 3.675, "c": 12.84}, "sites": [["Zr", "2a", 0, 0, 0], ["S", "4f", "1/3", "2/3", 0.1122]], "relaxed_in": "r²SCAN+rVV10", "before_relaxation": {"source": "a calculated one from the Alexandria database", "space_group": "P6_3/mmc", "cell": {"a": 3.69, "c": 14.009}, "sites": [["Zr", "2a", 0, 0, 0], ["S", "4f", "1/3", "2/3", 0.1041]]}}, "values": {"formation_energy_eV_per_atom": -1.77, "energy_above_hull_meV_per_atom": 26, "cohesive_energy_eV_per_atom": 5.81, "band_gap_eV": 1.15, "gap_is_direct": false, "least_direct_gap_eV": 1.72, "density_g_per_cm3": 3.44, "volume_Å3_per_atom": 25.03, "magnetic_order": "none", "dimensions_of_bonding": 2, "is_polar": false, "nearest_neighbours_Å": {"Zr–S": 2.56}, "neighbours": {"Zr": "6 S at 2.56 Å [ZrS₆ octahedron]", "S": "3 Zr at 2.56 Å"}, "shortest_distances_of_other_pairs_Å": {"Zr–Zr": 3.68}, "lowest_mixture_of_other_formulas": [{"formula": "Zr13S24", "space_group": "P-1", "share_of_atoms": 0.822, "formation_energy_eV_per_atom": -1.806, "structure_is_by_analogy": true}, {"formula": "ZrS3", "space_group": "P2_1/m", "share_of_atoms": 0.178, "formation_energy_eV_per_atom": -1.439, "structure_is_from": "the Materials Project"}], "energy_above_that_mixture_meV_per_atom": -29}, "measured": ["Measured on ZrS2 (P-3m1): band gap 1.7 eV.", "Measured on ZrS2 (P-3m1): band gap 1.82 eV.", "Measured on ZrS2 (C6, P-3m1): band gap 1.68 eV (indirect).", "Measured on ZrS2 (P-3m1): cohesive energy 5.98 eV per atom (heats of formation).", "Measured on ZrS2 (P-3m1): density 3.82 g/cm³ (pycnometry).", "Measured on ZrS2 (phase not stated): density 3.87 g/cm³ (hexagonal).", "Measured on ZrS2 (P-3m1): formation enthalpy -135.3 kcal/mol (298 K).", "Measured on ZrS2 (P-3m1): formation enthalpy -576.9 kJ/mol (at 298 K)."], "notes_on_the_results": {"notes": ["In a separate calculation of its elastic constants at 0 K, a strain lowered the structure's energy, so it came out mechanically unstable. These values are for it undistorted.", "Through its 6 S, Zr shares edges with 6 Zr.", "The strongest bonds, judged by their lengths, form layers, and the shortest contact between those is S–S at 3.54 Å.", "The crystal lies 26 meV per atom above another structure of this formula, in space group P-3m1. That structure has a formation energy of −1.796 eV per atom and 22.9 Å³ per atom, and is listed with 9 atoms in its primitive cell. On its own mesh of k-points, that structure's gap is 1.2 eV in r²SCAN+rVV10.", "No moments survive from a start with parallel spins.", "The band gap is indirect, from a point near k = (0.1, 0.1, 0) to M. The least direct gap lies at a point near k = (0.24, 0, 0). Here k is in the reciprocal axes of the conventional cell."]}, "run_times": {"relaxation_and_ground_state": ["The learned potential PET-MAD, first guess at the structure, which DFT may not use (6 atoms): 14 s on 4 vCPUs (AMD EPYC).", "r²SCAN+rVV10 single point (6 atoms, 72 k-points, spin-polarised): 7 s on 4 vCPUs (AMD EPYC).", "r²SCAN+rVV10 relaxation, 2 runs (6 atoms): 10 s (72 k-points, 7 steps) and 15 s (300 k-points, 6 steps) on 4 vCPUs (AMD EPYC).", "r²SCAN+rVV10 single point with band energies, 3 runs (6 atoms, 72 k-points): from 6 s (bands at 20 k-points) to 10 s (bands at 64 k-points) on 4 vCPUs (AMD EPYC), summing to 23 s.", "Together these used 4.6 vCPU-minutes."]}}